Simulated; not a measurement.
{"formula": "TaNb4V", "space_group": "P4/mmm", "property": "Bader charges", "method": {"name": "r²SCAN, with Bader's analysis of the density", "program": "our DFT code", "known_error": "In our tests on over 100 crystals, our DFT code's and VASP's mean charges of an element differed by 0.01 e in the median, and by about 0.3 e at most, in perchlorates, where our DFT code's match a calculation with all the electrons."}, "notes": ["Sites are numbered by element in the order of the structure's list, and are given only where an element's atoms differ by 0.05 e or more.", "A Bader charge is not an oxidation state: in a salt it's usually smaller, and in an alloy it also counts how the atoms share the space.", "Our own script averages the atoms' charges, and gives any maximum of the density on a bond between two like atoms of a non-metal or metalloid to those atoms.", "Electrons between the atoms, as in an electride, count as an atom's unless the density has a maximum there.", "The values leave out spin–orbit coupling.", "The remaining notes are on the crystal's structure and ground state.", "r²SCAN can give a metal moments that are too large, or that the real one lacks, and can choose the wrong order."], "structure": {"cell": {"a": 3.288, "c": 9.707}, "sites": [["Ta", "1a", 0, 0, 0], ["Nb", "2g", 0, 0, 0.339], ["Nb", "2h", 0.5, 0.5, 0.1715], ["V", "1d", 0.5, 0.5, 0.5]], "relaxed_in": "r²SCAN", "starting_structure": "a calculated one from the Alexandria database"}, "values": {"mean_charges_e": {"Ta": -0.1, "Nb": -0.01, "V": 0.14}, "charges_of_unlike_sites_e": {"Nb1": -0.04, "Nb2": 0.03}, "mean_basin_volumes_Å3": {"Ta": 18.8, "Nb": 17.9, "V": 14.3}}, "ground_state": {"method": "r²SCAN", "program": "our DFT code", "energy_above_hull_meV_per_atom": 54, "magnetic_order": "antiferromagnetic"}, "run_times": {"this_property": ["Our DFT code, r²SCAN single point with Bader charges (12 atoms, 432 k-points, spin-polarised): 25 s on 16 vCPUs (AMD EPYC)."]}}